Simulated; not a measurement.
{"formula": "LiIn2NpCl6", "space_group": "C2/m", "property": "magnetic ordering temperature, exchange couplings and magnons", "method": {"name": "r²SCAN+U (U = 1 eV on Np) fit to collinear orders' energies, with a classical Monte Carlo", "program": "The DFT code and UppASD 6.0.2", "known_error": "Our tests had too few crystals with such spins to give its error."}, "notes": ["These values belong to the calculated collinear order, which may well not be the real one, and another order would have others.", "The couplings are from the energies of collinear orders, with the relaxed crystal held. 14 runs were made, in cells of up to 40 atoms. The k-meshes have 9 to 27 points.", "The Curie–Weiss temperature is much rougher than an ordering temperature, and can have the wrong sign where couplings compete.", "With the same couplings, quantum spins S would have mean-field and Curie–Weiss temperatures (S + 1)/S times as large as these classical ones.", "With a U the couplings and magnons may still be too strong. Classical spins order too low, which can hide that in the temperature.", "The remaining notes are on the crystal's structure and ground state.", "The ground state's moments on neptunium are the spins alone, without the orbital moments that spin–orbit coupling brings. The real moments on neptunium, and their order, may be quite different, or they may vanish.", "With spin–orbit coupling a gap in r²SCAN+U is usually too narrow, so it needn't be nearer the real one than the gap without.", "r²SCAN+U can choose the wrong magnetic order, or give one to a crystal that really has none."], "caution": "Some of these results are doubtful; see the notes after them.", "structure": {"cell": {"a": 12.573, "b": 7.377, "c": 7.486, "beta": 125.55}, "sites": [["Li", "2a", 0, 0, 0], ["In", "4i", 0.2538, 0, 0.7803], ["Np", "2d", 0, 0.5, 0.5], ["Cl", "4i", 0.2396, 0, 0.3265], ["Cl", "8j", 0.0519, 0.2425, 0.8067]], "relaxed_in": "r²SCAN+U (U = 1 eV on Np)", "starting_structure": "a calculated one from the Alexandria database"}, "values": {"curie_temperature_K": null}, "ground_state": {"method": "r²SCAN+U", "program": "dft", "energy_above_hull_meV_per_atom": 52, "magnetic_order": "ferromagnetic", "kind_of_order_is_decided_in_this_method": false}, "notes_on_the_results": {"notes": ["Because of the f moments of Np, none of the figures below is given as a value.", "They are fitted to E = −Σ J e·e over pairs of unit vectors, so a positive J favours parallel spins. There are 4 couplings, out to 7.5 Å, which take in those of longer bonds. The fit misses the energies by 0.00 meV per spin, where those energies span 0.07 meV per spin. The spins are Np 4.0 μB, by the orders' net moments. Spin–orbit coupling is left out, and the functional describes the f moments of Np badly, so what follows may be far from the truth.", "The chief couplings in meV, each with the first atom's number of such neighbours: Np–Np +0.01 (4 at 7.29 Å), +0.01 (6 at 7.38 Å), +0.01 (2 at 7.49 Å).", "All of one atom's couplings add up to: Np +0.11 meV.", "In the model this order is stable against every small turn, so no spiral, canting or other order lies lower.", "In a classical Monte Carlo (UppASD) it orders at 0.34 K, against 0.43 K in mean field. The Curie–Weiss temperature is +0.43 K for these classical spins.", "Magnons, by UppASD's linear spin-wave theory without anisotropy: their band is 0.07 meV wide, and the stiffness D of ħω = Dq² is 0.50 meV Å², the geometric mean of three principal values that run from 0.44 to 0.56. That is an exchange stiffness A of 0.00 pJ/m.", "The remaining notes are on the crystal's structure and ground state.", "The magnetic order is undecided, since the lowest states are too close to rank with confidence. The spins lie 7.3 Å or more apart and hardly couple, so they would be paramagnetic at all but the lowest temperatures.", "The gap depends on the order: in r²SCAN+U and on the same k-points, another state, with opposed spins and no net moment, has a gap that is 0.05 eV wider."]}, "run_times": {"this_property": ["r²SCAN+U single point, 10 runs (spin-polarised): from 15 s (40 atoms, 9 k-points) to 3.5 min (40 atoms, 12 k-points) on 16 vCPUs, summing to 9.5 min.", "r²SCAN+U single point, 4 runs (20 atoms, 18 k-points, spin-polarised): 59 s to 2.0 min each on 4 vCPUs (Intel Xeon), summing to 5.7 min.", "UppASD, classical Heisenberg Monte Carlo temperature scan with the model's ground state and spin waves (1 spin and 6 couplings per cell, supercells of some thousands of spins): 25 s on 16 vCPUs (AMD EPYC).", "Together these used 3.0 vCPU-hours."]}}